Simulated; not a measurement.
{"formula": "AgScSe2", "space_group": "P-3m1", "property": "point defect", "of": {"defect": "Zr on Sc's site"}, "method": {"name": "r²SCAN supercell at one k-point, searched from several starting structures in PBEsol, corrected for its size, and set against HSE06's band edges", "program": "VASP 6.6.1, with our DFT code for the band edges and the permittivity, and pydefect 0.10.1 for the correction"}, "notes": ["Charges from +1 to −3 were calculated, in a supercell of 48 atoms whose images lie 10.2 Å apart. There, at one mean-value k-point, away from Γ, VASP relaxed 20 defect structures with PBEsol, and then, with r²SCAN, the best at each charge that the defect held. A relaxation stops, often at its first step in the second functional, once it is predicted to gain under 4 meV more in the first or 8 meV in the second, and that gain is counted. One that runs out of steps may have up to 50 meV left. The size correction (after Kumagai and Oba) uses a static permittivity of 16 to 27 by axis.", "The remaining notes are on the crystal's structure and ground state.", "r²SCAN puts Cu's and Ag's filled d levels too high, so such a compound's gap is typically 0.6 to 1.1 eV too narrow, and can close."], "caution": "Some of these results are doubtful; see the notes after them.", "values": {"host_band_gap_eV": 1.52, "stable_charges": [1, 0], "transition_levels": [{"charges": "+1/0", "above_valence_band_eV": 1.28, "below_conduction_band_eV": 0.24}], "formation_energy_with_fermi_level_at_valence_band_top_eV": {"+1": -0.24, "0": 1.04, "-2": 4.41}, "formation_energy_with_fermi_level_in_mid_gap_eV": 0.52, "growth_for_these_energies": {"favours_the_defect": "most", "chemical_potentials_from_elements_at_0_K_eV": {"Zr": -3.98, "Sc": -4.33}, "in_equilibrium_with": ["elemental Ag", "solid AgScZrSe₄ from Alexandria"]}, "unpaired_electrons": {"+1": 0, "0": 1}, "capture_of_a_carrier": {"charge_before": 0, "captures": "hole", "zero_phonon_line_eV": 1.28, "relaxation_energy_eV": 0.19, "mean_phonon_energy_meV": 25, "huang_rhys_factor": 7.4, "classical_barrier_to_nonradiative_capture_eV": 1.62, "emission_peak_if_radiative_eV": 1.1, "emission_width_at_300_K_eV": 0.24}}, "structure": {"cell": {"a": 3.896, "c": 6.627}, "sites": [["Ag", "1a", 0, 0, 0], ["Sc", "1b", 0, 0, 0.5], ["Se", "2d", "1/3", "2/3", 0.2683]], "relaxed_in": "r²SCAN", "starting_structure": "a calculated one from the Materials Project"}, "ground_state": {"method": "r²SCAN", "program": "our DFT code", "energy_above_hull_meV_per_atom": 0, "magnetic_order": "none"}, "notes_on_the_results": {"notes": ["Aligned by the mean electrostatic potential, HSE06's valence-band top lies 0.27 eV below r²SCAN's, and its conduction-band bottom 0.26 eV above r²SCAN's, whose gap is 0.98 eV with the supercell's settings. Unless it is said below, a deep level stays put while those edges move, so its depth changes by that edge's shift.", "No negative state was found to be stable in the gap (though the crossing (0/−1) lies only 0.19 eV inside the conduction band).", "At a charge of +1, it has 6 Se at 2.71 Å and 2 Ag at 3.34 Å, where Sc had 6 Se at 2.72 Å and 2 Ag at 3.31 Å. At a charge of 0, with one unpaired electron and 53% of the atoms' spin on one Zr, it has 6 Se at 2.74 to 2.76 Å and 2 Ag at 3.33 Å, where Sc had 6 Se at 2.72 Å and 2 Ag at 3.31 Å.", "At a charge of 0 the defect can capture a hole from the valence-band top, which frees 1.28 eV. The atoms then move, by 1.3 amu^½ Å in mass-weighted distance, and give 0.19 eV to phonons, so the emission peaks at 1.10 eV. Of that relaxation, 0.10 eV is the correction for the cell's size, mostly for the ions' polarisation beyond it. The motion and its forces are only those within the cell. By the forces that set off that motion, the phonons' mean energy is 25 meV, and so the Huang–Rhys factor is 7.4. That makes the band 0.16 eV wide at half its height in the cold, and 0.24 eV at 300 K. The two states' parabolas cross 1.6 eV up, which is the classical barrier to capture without light. Any error in HSE06's gap passes into these energies. Stiff modes rule the phonons' mean energy, so the Huang–Rhys factor is a lower bound. In our tests in GaN, this method's emission peaks were 0.15 to 0.9 eV too low.", "Where Zr has a partly filled d or f shell, its levels are less sure, since r²SCAN misplaces such a shell. At a charge of −1 the extra electrons spread widely from each of the search's usual starting structures that settled in PBEsol, whose conduction band lies too low. A DX centre isn't ruled out.", "These numbers aren't settled, and are only for information. With the Fermi level at the valence-band top, the formation energy came out at 2.75 eV at a charge of −1.", "With the Fermi level at the valence-band top, the formation energy is 7.12 eV at a charge of −3. By these runs that charge is never stable, and in a larger cell the defect may not keep it.", "With the Fermi level less than 0.24 eV above the valence-band top its energy is below zero, so it would form until it had pushed the Fermi level back.", "At a charge of −2, where it isn't stable, the last carriers may be the band's own, which only so small a cell holds near the defect. Only the nearest neighbours are listed, so longer bonds may be left out."], "on_the_method": {"known_error": "Twenty donors' levels were 0.15 eV from measured ones on average, but the seven deeper than 0.1 eV were 0.4 off and the worst 1.4; formation energies were 0.5 eV off for Schottky and Frenkel pairs, nearly all in halides, and a like calculation of neutral oxygen vacancies was 0.8 eV off."}}, "run_times": {"this_property": ["Our DFT code, r²SCAN single point (4 atoms, 144 k-points): 5 s on 4 vCPUs (AMD EPYC).", "Our DFT code, HSE06 single point with band energies (4 atoms, 196 k-points, bands at 3 k-points): 34 s on 16 vCPUs (AMD EPYC).", "Our DFT code, r²SCAN single point with band energies (4 atoms, 243 k-points, bands at 4 k-points): 5 s on 4 vCPUs (AMD EPYC).", "Our DFT code, r²SCAN DFPT Γ-point phonons, permittivity and Born charges with their ground state (4 atoms, 196 k-points, 405-point k-mesh for the density and further k-points of its own for the field's response): 72 s on 4 vCPUs (AMD EPYC).", "pydefect, finite-size charge corrections, 25 runs: 2 to 4 s each on 4 vCPUs (AMD EPYC), summing to 68 s.", "Its runs, timed or not, include those on the perfect crystal, and any on an element, but not those behind its hull of competing phases."]}}